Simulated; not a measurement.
{"formula": "Li4UO5", "space_group": "I4/m", "property": "phonon spectrum", "method": {"name": "harmonic phonons by finite displacements in r²SCAN", "program": "The DFT code for the forces and phonopy 4.13 for the interpolation, with our own scripts for the force constants and sums", "known_error": "In our tests of r²SCAN on insulators without moments, the highest optical frequency at Γ, without any longitudinal shift, was typically 1.3% from the measured one (91 crystals) and the entropy at 298 K 1.2% (62), with nine in ten within about 6 and 4%, but one soft polar mode was 30% too low."}, "notes": ["The force constants are from frozen waves at 4 distinct wavevectors, on a superlattice that is at least 8 Å across.", "The LO–TO splitting is from Born charges and ε∞ found by perturbation theory with r²SCAN.", "The optical frequencies at Γ are without the shift of the longitudinal modes.", "On a superlattice under 10 Å across the displacements may be off by 5% or more, since it has few of the long waves on which they rest.", "The sums over the modes are given whether or not the crystal survives to each temperature, and leave out anharmonicity and thermal expansion.", "An instability between the calculated wavevectors could be missed, as could a weak one to a uniform strain.", "The Debye temperature is that of a Debye spectrum with the same mean frequency, and can lie far from the usual one, which rests on the sound waves.", "The dispersion's lines are in the reciprocal axes of the conventional cell, and run from Γ up to the wave that doubles the primitive cell. A point with * is interpolated, which is least sure for the lowest branches, and can make a real mode imaginary. At ζ = 0 the longitudinal modes have their shift for that direction. On a superlattice under 10 Å across, a low mode with * can be off by half or more, as one was in our test of HfVGe.", "Wavevectors q are in the reciprocal axes of the conventional cell. After ≡ comes the shortest equivalent one.", "The vibrations are calculated without spin–orbit coupling, which can shift them with such heavy atoms.", "The remaining notes are on the crystal's structure and ground state.", "Where empty 5f levels set the gap, that in r²SCAN can be far narrower than a hybrid functional's, and we haven't tested it against measurement.", "With spin–orbit coupling a gap in r²SCAN is usually too narrow, so it needn't be nearer the real one than the gap without."], "caution": "The crystal's structure or ground state is in some doubt; see the notes after the results.", "structure": {"cell": {"a": 6.689, "c": 4.44}, "sites": [["Li", "8h", 0.1854, 0.4191, 0], ["U", "2a", 0, 0, 0], ["O", "2b", 0, 0, 0.5], ["O", "8h", 0.0868, 0.7112, 0]], "relaxed_in": "r²SCAN", "starting_structure": "a calculated one from the Materials Project"}, "values": {"has_imaginary_modes": false, "highest_frequency_cm-1": 768, "optical_frequencies_at_gamma_cm-1": [181, 184, 188, 188, 213, 222, 222, 250, 274, 274, 277, 322, 322, 352, 353, 353, 386, 394, 418, 423, 423, 448, 478, 530, 585, 585, 717], "highest_longitudinal_frequency_at_gamma_cm-1": 768, "frequencies_at_zone_boundary_cm-1": {"q = (1/2, 1/2, 0)": [78, 82, 119, 163, 164, 188, 199, 212, 228, 246, 249, 264, 265, 282, 297, 306, 323, 352, 371, 399, 399, 419, 426, 445, 448, 483, 562, 592, 727, 750], "q = (1/2, 0, 1/2)": [90, 99, 154, 158, 171, 194, 217, 231, 240, 244, 250, 257, 266, 290, 297, 301, 327, 340, 343, 386, 392, 407, 421, 430, 461, 540, 608, 614, 671, 765], "q = (0, 0, 1) ≡ (1, 0, 0)": [95, 95, 98, 174, 181, 181, 214, 214, 222, 230, 263, 263, 271, 284, 284, 297, 297, 337, 351, 351, 390, 418, 438, 438, 461, 501, 625, 625, 653, 747]}, "dispersion_cm-1": {"(ζ, 0, 0)": {"ζ = 0": [0, 0, 0, 181, 184, 188, 188, 213, 222, 228, 250, 274, 277, 314, 322, 350, 352, 353, 353, 386, 394, 418, 423, 448, 470, 478, 530, 585, 717, 768], "ζ = 1/2*": [74, 75, 101, 170, 173, 180, 196, 218, 218, 246, 247, 266, 269, 290, 304, 316, 320, 332, 363, 385, 411, 413, 434, 446, 464, 488, 551, 606, 710, 753], "ζ = 1": [95, 95, 98, 174, 181, 181, 214, 214, 222, 230, 263, 263, 271, 284, 284, 297, 297, 337, 351, 351, 390, 418, 438, 438, 461, 501, 625, 625, 653, 747]}, "(ζ, ζ, 0)": {"ζ = 0": [0, 0, 0, 181, 184, 188, 188, 213, 222, 228, 250, 274, 277, 314, 322, 350, 352, 353, 353, 386, 394, 418, 423, 448, 470, 478, 530, 585, 717, 768], "ζ = 1/4*": [52, 57, 84, 170, 170, 188, 195, 214, 223, 245, 247, 266, 278, 292, 316, 321, 322, 352, 374, 393, 407, 409, 430, 439, 457, 481, 554, 586, 720, 761], "ζ = 1/2": [78, 82, 119, 163, 164, 188, 199, 212, 228, 246, 249, 264, 265, 282, 297, 306, 323, 352, 371, 399, 399, 419, 426, 445, 448, 483, 562, 592, 727, 750]}, "(0, 0, ζ)": {"ζ = 0": [0, 0, 0, 184, 188, 188, 213, 222, 222, 250, 274, 274, 277, 280, 322, 322, 352, 353, 353, 386, 394, 418, 423, 423, 448, 530, 585, 585, 713, 717], "ζ = 1/2*": [87, 87, 153, 167, 167, 208, 225, 225, 232, 234, 248, 261, 261, 284, 298, 298, 299, 331, 373, 373, 399, 406, 431, 431, 474, 599, 606, 614, 614, 764], "ζ = 1": [95, 95, 98, 174, 181, 181, 214, 214, 222, 230, 263, 263, 271, 284, 284, 297, 297, 337, 351, 351, 390, 418, 438, 438, 461, 501, 625, 625, 653, 747]}}, "density_of_states": {"bin_width_cm-1": 40, "percent_of_modes": [0, 2, 6, 2, 11, 11, 12, 11, 6, 8, 11, 4, 1, 3, 3, 3, 1, 2, 2, 1]}, "mean_frequency_cm-1": 336, "mean_frequency_by_element_cm-1": {"Li": 332, "U": 165, "O": 374}, "debye_temperature_of_the_mean_frequency_K": 645, "widest_gap_cm-1": 0, "zero_point_energy_meV_per_atom": 62.6, "vibrational_free_energy_meV_per_atom": {"50 K": 62, "100 K": 61, "200 K": 53, "298 K": 37, "600 K": -49, "1000 K": -220}, "vibrational_entropy_J_per_K_mol_atoms": {"50 K": 0.9, "100 K": 4.0, "200 K": 12.1, "298 K": 19.2, "600 K": 34.5, "1000 K": 46.7}, "isochoric_heat_capacity_J_per_K_mol_atoms": {"50 K": 2.1, "100 K": 7.6, "200 K": 15.8, "298 K": 19.7, "600 K": 23.4, "1000 K": 24.4}, "isochoric_specific_heat_at_298_K_J_per_g_K": 0.571, "mean_on_site_force_constant_N_per_m": {"Li": 51, "U": 713, "O": 163}, "rms_displacement_along_one_axis_at_298_K_Å": {"Li": 0.128, "U": 0.059, "O": 0.092}, "rms_displacement_along_one_axis_at_0_K_Å": {"Li": 0.091, "U": 0.026, "O": 0.061}, "rms_displacement_by_axis_at_298_K_Å": {"Li": {"c": 0.144, "perpendicular to c": 0.12}, "U": {"c": 0.054, "perpendicular to c": 0.061}, "O": {"c": 0.099, "perpendicular to c": 0.088}}}, "ground_state": {"method": "r²SCAN", "program": "dft", "energy_above_hull_meV_per_atom": 0, "magnetic_order": "none"}, "notes_on_the_results": {"notes": ["The zone's boundary is listed only where a wave doubles the cell. The softest mode there has 75% of its kinetic energy on U and 20% on O, and moves the atoms mostly perpendicular to c.", "The spectrum has no gap wider than 6 cm⁻¹.", "The remaining notes are on the crystal's structure and ground state.", "Learned potentials relaxed some other structures of this formula and put them higher, and DFT didn't calculate them, so one may still be lower."]}, "run_times": {"this_property": ["r²SCAN single point, 45 runs: from 9 s (10 atoms, 256 k-points) to 2.3 min (20 atoms, 128 k-points) on 4 vCPUs, summing to 36 min.", "r²SCAN single point (20 atoms, 128 k-points): 9 s on 16 vCPUs (AMD EPYC).", "r²SCAN DFPT permittivity and Born charges with their ground state (10 atoms, 160 k-points, 640-point k-mesh for the field's response in a reduced basis, 1,024-point k-mesh for the sum of the electric susceptibility): 3.9 min on 4 vCPUs (Intel Xeon 6975P-C).", "phonopy, phonon spectrum and thermal properties from given force constants (10 atoms): 5 s on 4 vCPUs (AMD EPYC).", "phonopy, phonon density of states from given force constants (10 atoms): 3 s on 4 vCPUs (AMD EPYC).", "phonopy, phonon dispersion from given force constants (10 atoms): 1 s on 4 vCPUs (AMD EPYC).", "Together these used 2.7 vCPU-hours."]}}